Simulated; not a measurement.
{"formula": "NiSbO(PO4)2", "space_group": "Pnma", "property": "orbital make-up of the electronic states", "method": {"name": "r²SCAN+U (U = 2.4 eV on Ni), with Löwdin's projections of the states", "program": "our DFT code", "known_error": "In our tests on eleven compounds of Cr to Ni, VASP's U, which acts on other orbitals than our DFT code's, gave the d states 1 to 9 points more of the valence edge, in one made the lowest empty state another band's, and moved the d states' centre up by up to 0.4 eV and the anion's p down by up to 0.6 in the five where those were compared, while another choice of orbitals often changes a share by 10 to 60% of itself."}, "notes": ["Our DFT code projects the states on free atoms' orbitals, made orthogonal by Löwdin's method, and our own script averages over energy, so counts and shares are approximate.", "A shell's centre is the mean energy of the middle 80% of its filled states, over all its element's atoms, and its marks are the means around their 10% and 90% points. Its count includes its share of the bonds, so a formally empty shell has one too.", "What a shell has below the lowest energy that is counted, as in the 2s bands of N, O and F, is left out, so its count can be short.", "Energies are from the valence-band top, and states are counted down to −12 eV, or −17 for Sb 5s. A shell may have gaps between its marks, so its centre is a mean and needn't be a level. Weight in a distant band can pull a mark far out, and the centre too.", "The U lowers the filled states of the shell that it acts on and raises the empty ones, so these figures depend on its size.", "The shares of the highest filled and the lowest empty state are means over any states that are degenerate with them. Those within 0.3 eV can differ, since a flatter band nearby can outweigh that state.", "The rest of the states lies in shells that aren't named, such as most elements' outer s, or in no orbital, as between the atoms. Most metals' empty p shells aren't projected on, so their neighbours' counts and shares take in part of that weight.", "These states are calculated without spin–orbit coupling, which would split Sb 5p.", "The remaining notes are on the crystal's structure and ground state.", "In our tests on oxides, the gap in r²SCAN with a U missed measured ones by 0.5 eV on average, and was about as often too wide as too narrow.", "r²SCAN+U can choose the wrong magnetic order, or give one to a crystal that really has none."], "caution": "The crystal's structure or ground state is in some doubt; see the notes after the results.", "structure": {"cell": {"a": 13.649, "b": 6.31, "c": 7.776}, "sites": [["Ni", "4a", 0, 0, 0], ["Sb", "4c", 0.1218, 0.25, 0.3399], ["P", "4c", 0.3112, 0.25, 0.4228], ["P", "4c", 0.4428, 0.25, 0.8439], ["O", "4c", 0.0085, 0.25, 0.4977], ["O", "4c", 0.0357, 0.25, 0.1439], ["O", "4c", 0.2163, 0.25, 0.5381], ["O", "4c", 0.2584, 0.25, 0.242], ["O", "4c", 0.5002, 0.25, 0.676], ["O", "8d", 0.1268, 0.5596, 0.3513], ["O", "8d", 0.1307, 0.5466, 0.9511]], "relaxed_in": "r²SCAN+U (U = 2.4 eV on Ni)", "starting_structure": "a calculated one from the Alexandria database"}, "values": {"filled_shells": {"Ni 3d": {"electrons_per_atom": 8.0, "centre_eV": -3.19, "lower_mark_eV": -5.5, "upper_mark_eV": -1.1}, "Sb 5s": {"electrons_per_atom": 0.7, "centre_eV": -9.35, "lower_mark_eV": -11.0, "upper_mark_eV": -4.7}, "Sb 5p": {"electrons_per_atom": 1.1, "centre_eV": -6.07, "lower_mark_eV": -8.9, "upper_mark_eV": -2.6}, "P 3p": {"electrons_per_atom": 1.0, "centre_eV": -5.24, "lower_mark_eV": -7.5, "upper_mark_eV": -2.5}, "O 2p": {"electrons_per_atom": 5.0, "centre_eV": -2.99, "lower_mark_eV": -7.0, "upper_mark_eV": -0.6}}, "shares_within_0.3_eV_of_the_valence_band_top_percent": {"O 2p": 91, "Ni 3d": 7, "the rest": 1}, "shares_within_0.3_eV_of_the_conduction_band_bottom_percent": {"O 2p": 55, "Ni 3d": 38, "P 3p": 1, "Sb 5s": 1, "Sb 5p": 1, "the rest": 5}, "shares_of_the_highest_filled_state_percent": {"O 2p": 90, "Ni 3d": 9, "the rest": 1}, "shares_of_the_lowest_empty_state_percent": {"O 2p": 49, "Ni 3d": 40, "Sb 5s": 2, "P 3p": 1, "Sb 5p": 1, "the rest": 7}}, "ground_state": {"method": "r²SCAN+U", "program": "our DFT code", "energy_above_hull_meV_per_atom": 109, "magnetic_order": "antiferromagnetic"}, "notes_on_the_results": {"notes": ["The remaining notes are on the crystal's structure and ground state.", "The electrons with a U may settle in several states, and this is the lowest that a search found in this cell."]}, "run_times": {"this_property": ["Our DFT code, r²SCAN+U single point with density of states (52 atoms, 60 k-points, 252-point k-mesh for the density of states, spin-polarised): 17 min on 16 vCPUs (AMD EPYC)."]}}